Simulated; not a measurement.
{"material": "amorphous In₄₈Ga₃₂Sn₂₀ oxide", "nominal_atomic_percent": {"Ga": 12.31, "In": 18.46, "O": 61.54, "Sn": 7.69}, "how_its_cells_were_made": "The learned potential PET-MAD-S 1.6 cooled 6 melts of about 98 atoms (starting temperature 3500 to 4200 K) at 78 to 93 K/ps, with its pressure corrected to DFT's, to 45% of their starting temperature, and then to 300 K in a few ps. VASP, in r²SCAN+rVV10 without spin, then relaxed each glass's atoms and volume at 0 K. Springs kept the hot anions from pairing. So fast a quench leaves more disorder than a real glass has, and the composition may really crystallise or unmix.", "cell": "Number 2 of 6. One cell's values scatter about the glass's.", "atoms_in_the_cell": {"Ga": 12, "In": 18, "O": 59, "Sn": 7}, "structure": {"method": "A learned potential's quench, last relaxed in r²SCAN+rVV10 by our DFT code.", "cubic_cell_side_angstrom": 10.579, "positions_angstrom": {"Ga": [[10.2, 7.79, 5.69], [9.49, 10.28, 9.35], [8.22, 8.61, 3.8], [4.77, 7.25, 7.71], [8.27, 3.55, 4.02], [3.3, 4.99, 0.92], [2.87, 0.32, 1.72], [6.13, 10.15, 2.04], [7.32, 0.67, 5.12], [1.84, 7.7, 8.07], [2.34, 9.69, 6.01], [2.41, 1.78, 4.37]], "In": [[0.43, 3.15, 2.18], [8.6, 7.94, 0.81], [8.04, 2.37, 1.02], [6.49, 5.19, 10.01], [3.16, 7.94, 3.03], [10.06, 1.09, 6.2], [5.2, 8.85, 5.16], [4.96, 7.93, 0.47], [7.95, 2.5, 8.26], [3.66, 10.1, 8.94], [8.05, 7.12, 7.67], [6.08, 4.68, 6.25], [2.86, 4.74, 8.17], [4.62, 1.72, 6.88], [1.49, 1.99, 8.45], [0.35, 6.12, 3.0], [6.65, 9.94, 7.97], [1.19, 7.97, 0.34]], "O": [[1.27, 3.91, 9.32], [6.64, 2.25, 4.43], [1.24, 0.36, 4.87], [0.63, 6.71, 9.15], [1.13, 1.14, 2.22], [7.93, 7.07, 2.77], [0.79, 2.64, 6.57], [6.29, 5.91, 8.05], [9.16, 0.24, 4.59], [2.8, 0.5, 7.22], [4.19, 5.47, 6.39], [8.33, 8.97, 8.62], [9.0, 9.53, 2.37], [4.34, 9.57, 1.73], [3.75, 1.27, 3.15], [3.19, 0.99, 10.55], [6.16, 3.04, 7.37], [6.19, 1.36, 1.62], [2.03, 9.03, 9.39], [5.35, 0.84, 8.88], [3.63, 2.76, 5.42], [5.12, 7.35, 3.67], [3.5, 2.72, 8.41], [6.99, 3.96, 2.42], [9.62, 3.77, 0.61], [2.22, 6.32, 3.92], [3.27, 6.67, 8.66], [10.31, 6.66, 1.12], [1.57, 4.77, 1.49], [1.72, 3.4, 3.88], [9.15, 2.35, 2.82], [3.13, 6.94, 1.07], [8.47, 8.4, 5.61], [9.29, 4.14, 8.21], [0.95, 8.58, 6.68], [3.33, 9.4, 4.49], [1.72, 9.28, 2.06], [4.69, 4.56, 3.7], [6.78, 8.96, 0.82], [0.09, 8.12, 3.94], [5.71, 0.1, 6.11], [0.07, 0.53, 8.19], [1.6, 5.14, 6.42], [3.56, 8.56, 6.99], [8.83, 3.04, 5.78], [5.19, 8.59, 9.12], [10.11, 9.23, 0.08], [9.68, 6.29, 6.64], [8.02, 0.78, 6.97], [4.28, 4.64, 9.91], [6.67, 9.82, 3.82], [8.46, 1.17, 9.86], [6.22, 8.05, 6.78], [6.65, 3.14, 10.07], [8.35, 6.28, 9.85], [7.29, 5.18, 4.75], [4.17, 3.29, 1.36], [9.95, 4.72, 4.14], [5.75, 6.12, 1.12]], "Sn": [[4.66, 2.47, 10.12], [6.34, 5.84, 3.07], [10.21, 5.1, 9.85], [10.28, 4.36, 6.27], [5.28, 2.7, 2.97], [0.11, 10.19, 3.17], [2.96, 4.72, 4.89]]}}, "density": {"method": "The volume that VASP's r²SCAN+rVV10 gave after the learned potential's quench.", "known_error": "It was 4% from the measured density (root mean square) in 45 oxide glasses and dense films.", "g_per_cm3": 6.56}, "thermal_conductivity": {"method": "Calculated by the harmonic theory of Allen and Feldman, in r²SCAN+rVV10 without spin, by our plane-wave PAW DFT code. That relaxed the cell's atoms again at its volume, to 0.003 eV/Å, and found its force constants by perturbation theory, at 500 eV and Γ. They were interpolated to 4×4×4 wavevectors, with the long-ranged forces of the Born charges. A mode's diffusivity sums its couplings to the others by the heat flux, and we gave that sum's delta function a Gaussian's standard deviation of 1.1 meV, which is four spacings of the lower half of the modes. The modes have Bose–Einstein statistics, and the structure is frozen at every temperature. Anharmonicity, the long free paths of sound waves, any electrons' heat and a film's interfaces are left out.", "known_error": "It usually reads low, and it failed its check on films. For about 55 bulk oxide glasses at room temperature, it gave a median 0.8 of the measured value, and 0.65 to 1.1 for eight in ten. About a quarter of those were measured as diffusivities, which we multiplied by our own heat capacities. For 19 oxide and nitride films the median was 0.8 too, but that range was 0.5 to 1.6, and it predicted the changes between one laboratory's films no better than assuming none. In–Zn and In–Ga–Zn oxides read 0.45 to 0.75, and no oxide of Hf or Zr could be checked. Other temperatures are nearly unchecked, and the cold values can be much lower still, as Si₃N₄'s was at 100 K.", "at_300_k_w_per_m_k": 0.849, "along_x_y_and_z_at_300_k_w_per_m_k": [0.854, 0.902, 0.79], "by_temperature_w_per_m_k": {"100 K": 0.464, "150 K": 0.615, "200 K": 0.722, "250 K": 0.796, "300 K": 0.849, "400 K": 0.912, "500 K": 0.947, "600 K": 0.968}}, "dielectric_response": {"method": "Perturbation theory in r²SCAN+rVV10 by our DFT code, on a shifted 2×2×2 mesh, with the ions' part from the harmonic modes at Γ. One soft mode can dominate that part in a cell.", "known_error": "These weren't themselves checked against measurements. In 356 oxide cells both constants were a median 2% above those of a method in VASP, whose static constant erred by about 25% against measured oxides. That one was 1.6 to 1.8 times too high for five of nine films with much La or Zr, and only 0.4 to 0.6 of the four highest measured constants, those of Nb₂O₅, SrTa₂O₆, LaLuO₃ and a bismuth borate.", "electronic_dielectric_constant": 4.32, "static_dielectric_constant": 17.0, "mean_born_charges_e": {"Ga": 3.06, "In": 3.28, "O": -2.12, "Sn": 4.17}}, "run_times": ["r²SCAN+rVV10 relaxation, perturbation theory with a field and Allen–Feldman sums in our DFT code (96 atoms): 619 s on 16 vCPUs (AMD EPYC)."]}